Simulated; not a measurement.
{"formula": "TiRh5", "space_group": "Cmmm", "property": "plasma frequency and Fermi velocity", "method": {"name": "r²SCAN", "program": "The DFT code and BoltzTraP2 26.3.1", "known_error": "In our tests on 28 metals, its plasma frequencies missed the measured ones by 13% in the median and were mostly too high, most of all in the magnets Fe and FeSn, at 1.7 and 2.6 times the measured."}, "notes": ["BoltzTraP2 interpolated the bands from 2621 irreducible k-points. The sums over the Fermi surface are at 300 K, without spin–orbit coupling. The plasma frequency is Drude's, unscreened. All electrons are taken to have one mean free path λ, which isn't calculated. Correlations that make electrons heavier are left out."], "values": {"plasma_frequency_eV": 5.15, "rms_fermi_velocity_1e5_m_per_s": 3.62, "resistivity_times_mean_free_path_1e-16_ohm_m2": 7.6, "lowest_plasma_frequency_eV": 4.05, "highest_plasma_frequency_eV": 5.73, "resistivity_times_mean_free_path_along_best_axis_1e-16_ohm_m2": 6.42, "resistivity_times_mean_free_path_along_worst_axis_1e-16_ohm_m2": 10.9}, "structure": {"cell": {"a": 3.801, "b": 11.494, "c": 3.817}, "sites": [["Ti", "2a", 0, 0, 0], ["Rh", "2c", 0.5, 0, 0.5], ["Rh", "4i", 0, 0.3361, 0], ["Rh", "4j", 0, 0.1674, 0.5]], "relaxed_in": "r²SCAN", "starting_structure": "a calculated one from the Alexandria database"}, "ground_state": {"method": "r²SCAN", "program": "dft", "energy_above_hull_meV_per_atom": 23, "magnetic_order": "none"}, "notes_on_the_results": {"notes": ["The plasma frequency is 5.73 eV along a, 5.51 along c and 4.05 along b, with a root mean square of 5.15.", "The resistivity times λ is 6.42 × 10⁻¹⁶ Ω m² along a, 6.80 along c and 10.9 along b, with a harmonic mean of 7.60."]}, "run_times": {"this_property": ["r²SCAN single point with band energies, 5 runs (6 atoms, 540 k-points): from 14 s (bands at 156 k-points) to 19 s (bands at 320 k-points) on 4 vCPUs (AMD EPYC), summing to 85 s.", "r²SCAN single point with band energies, 3 runs (6 atoms, 540 k-points): from 12 s (bands at 1,017 k-points) to 16 s (bands at 1,311 k-points) on 16 vCPUs (AMD EPYC), summing to 41 s.", "BoltzTraP2, band interpolation and Boltzmann transport, 4 runs (6 atoms, 10 bands): from 5 s (156 irreducible k-points) to 44 s (2,621 irreducible k-points) on 4 vCPUs (AMD EPYC), summing to 65 s.", "Together these used 21 vCPU-minutes."]}}